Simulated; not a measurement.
{"formula": "Na2In2SiS6", "space_group": "Cc", "property": "the gap, split-off energies, and Rashba and valley splittings of an insulator", "method": {"name": "a study of the band edges with spin–orbit coupling, starting from the crystal as relaxed in r²SCAN", "program": "dft", "settings": {"functional": "r2SCAN"}, "run_in": "r²SCAN with spin–orbit coupling", "as_run": ["The DFT code calculated the crystal again in r²SCAN with spin–orbit coupling, self-consistently and with no atom moved."], "in_general": "The DFT code finds the band edges self-consistently with spin–orbit coupling, on the ground state's structure. A Rashba or other linear coefficient is half the slope at which the spins' branches part, from where time reversal joins them. In r²SCAN, split-off energies lie typically 5% under the measurements in Carrier and Wei (arXiv:cond-mat/0403409). One giant Rashba splitting matches Sakano's photoemission (arXiv:1205.3005). The gaps are too narrow. The DFT code gives the levels and spins. Our own scripts take their differences and slopes, and take the crystal field out of a split-off energy by Hopfield's model."}, "notes": ["The DFT code calculated the crystal again in r²SCAN with spin–orbit coupling, self-consistently and with no atom moved."], "values": {"band_gap_with_spin–orbit_coupling_in_r²SCAN_in_eV": 2.85, "split-off_energy_of_the_valence_edge_in_r²SCAN_in_eV": null, "spin_splitting_at_the_valence_edge_in_r²SCAN_in_meV": 7, "linear_coefficient_of_the_valence_edge's_spin_splitting_in_r²SCAN_in_eV_Å": 0.07, "share_of_Rashba's_pattern_in_the_valence_edge's_spins_in_r²SCAN_in_%": 97, "share_of_the_valence_edge's_spins_on_one_axis_in_r²SCAN_in_%": 66, "overall_share_of_the_valence_edge's_spins_on_one_axis_in_r²SCAN_in_%": 64, "split-off_energy_of_the_conduction_edge_in_r²SCAN_in_eV": null, "spin_splitting_at_the_conduction_edge_in_r²SCAN_in_meV": 0, "linear_coefficient_of_the_conduction_edge's_spin_splitting_in_r²SCAN_in_eV_Å": 0.01, "share_of_Rashba's_pattern_in_the_conduction_edge's_spins_in_r²SCAN_in_%": 0, "share_of_the_conduction_edge's_spins_on_one_axis_in_r²SCAN_in_%": null, "overall_share_of_the_conduction_edge's_spins_on_one_axis_in_r²SCAN_in_%": null, "valley_splitting_of_the_valence_edge_in_r²SCAN_in_meV": 0}, "structure": {"cell": {"a": 12.023, "b": 7.901, "c": 12.318, "beta": 108.26}, "sites": [["Na", "4a", 0, 0.0718, 0], ["Na", "4a", 0.2199, 0.2915, 0.6811], ["In", "4a", 0.0433, 0.4116, 0.3175], ["In", "4a", 0.3606, 0.0524, 0.0157], ["Si", "4a", 0.2978, 0.2176, 0.2592], ["S", "4a", 0.0235, 0.279, 0.4901], ["S", "4a", 0.2235, 0.0071, 0.3188], ["S", "4a", 0.2243, 0.2354, 0.079], ["S", "4a", 0.256, 0.4432, 0.3359], ["S", "4a", 0.421, 0.2045, 0.6333], ["S", "4a", 0.4841, 0.2181, 0.3083]], "relaxed_in": "r²SCAN", "starting_structure": "a measured one from the Crystallography Open Database"}, "notes_on_the_results": {"notes": ["Band gap with the coupling: 2.85 eV, indirect, from a point near k = (0, 0.08, 0) to Γ, against 2.85 eV without it. At the conduction edge's k-point the direct gap is only 2.4 meV wider. Here k is in the reciprocal axes of the conventional cell.", "Without the coupling, neither edge is a threefold level that lies clear of the other bands, so no split-off energy is given.", "Spins at the valence edge: the band's two branches lie 7.2 meV apart. The edge lies 0.066 Å⁻¹ from Γ, where time reversal makes them meet, and 2.4 meV higher than the band there. Near Γ they part by 2αk, with a linear coefficient α of 0.07 eV Å along [0 1 0], 0.05 roughly along [1 0 −3], and next to nothing at right angles to both. The spins circle round the point at right angles to k, in Rashba's pattern. Their component along any one axis makes up at most 66% of their squared length, with each direction of k weighted by its splitting squared. Rashba's pattern makes up 97% of the spins' squared length, with the same weights.", "Spins at the conduction edge: the band's two branches lie within 1 meV of each other. Near Γ they have no splitting that is linear in k, or one with a coefficient under 0.05 eV Å. The fit gives about 0.007, which is too small for this tool to resolve."]}, "run_times": {"this_calculation": ["r²SCAN+SOC single point with band energies (22 atoms, 24 k-points, with a search for the band edges over many further k-points): 2.6 min on 16 vCPUs (Intel Xeon)."]}}